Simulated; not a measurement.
{"formula": "Ba(XeF2)5(AsF6)2", "space_group": "Fmmm", "property": "orbital make-up of the electronic states", "method": {"name": "r²SCAN, with Löwdin's projections of the states", "program": "our DFT code", "known_error": "In our tests on 61 crystals, our DFT code and VASP agreed within 0.05 eV on a centre and 1 point on a share nine times in ten, but another choice of orbitals often changes a share by 10 to 60% of itself, and typically moves a centre by 0.1 eV, or by 0.3 for an early metal's d and 0.7 for a metal's p."}, "notes": ["Our DFT code projects the states on free atoms' orbitals, made orthogonal by Löwdin's method, and our own script averages over energy, so counts and shares are approximate.", "A shell's centre is the mean energy of the middle 80% of its filled states, over all its element's atoms, and its marks are the means around their 10% and 90% points. Its count includes its share of the bonds, so a formally empty shell has one too.", "What a shell has below the lowest energy that is counted, as in the 2s bands of N, O and F, is left out, so its count can be short.", "Energies are from the valence-band top, and states are counted down to −12 eV, or −17 for Ba 5p and As 4s. A shell may have gaps between its marks, so its centre is a mean and needn't be a level. Weight in a distant band can pull a mark far out, and the centre too.", "The shares of the highest filled and the lowest empty state are means over any states that are degenerate with them. Those within 0.3 eV can differ, since a flatter band nearby can outweigh that state.", "The rest of the states lies in shells that aren't named, such as most elements' outer s, or in no orbital, as between the atoms. Most metals' empty p shells aren't projected on, so their neighbours' counts and shares take in part of that weight.", "The empty d shell of Ba is projected on for the shares, and not for the counts.", "The d shell of Ba is wide enough to take in part of the neighbours' states, so its weight in the filled states can be too high.", "These states are calculated without spin–orbit coupling, which would split Ba 5p and Xe 5p.", "The remaining notes are on the crystal's structure and ground state.", "The gap of a halide in r²SCAN is typically 25 to 35% too narrow, by our tests."], "values": {"filled_shells": {"Ba 5p": {"electrons_per_atom": 6.0, "centre_eV": -9.55, "lower_mark_eV": -9.9, "upper_mark_eV": -8.2}, "As 4s": {"electrons_per_atom": 0.6, "centre_eV": -9.51, "lower_mark_eV": -9.9, "upper_mark_eV": -9.1}, "As 4p": {"electrons_per_atom": 0.9, "centre_eV": -5.72, "lower_mark_eV": -5.9, "upper_mark_eV": -5.0}, "Xe 5p": {"electrons_per_atom": 4.6, "centre_eV": -2.36, "lower_mark_eV": -5.4, "upper_mark_eV": -0.4}, "F 2p": {"electrons_per_atom": 5.5, "centre_eV": -2.76, "lower_mark_eV": -5.5, "upper_mark_eV": -1.2}}, "shares_within_0.3_eV_of_the_valence_band_top_percent": {"Xe 5p": 50, "F 2p": 49, "the rest": 1}, "shares_within_0.3_eV_of_the_conduction_band_bottom_percent": {"Xe 5p": 58, "F 2p": 31, "Ba 5d": 2, "the rest": 9}, "shares_of_the_highest_filled_state_percent": {"F 2p": 50, "Xe 5p": 49, "the rest": 1}, "shares_of_the_lowest_empty_state_percent": {"Xe 5p": 57, "F 2p": 28, "Ba 5d": 1, "the rest": 14}}, "structure": {"cell": {"a": 11.845, "b": 13.784, "c": 13.551}, "sites": [["Ba", "4a", 0, 0, 0], ["As", "8d", 0.25, 0, 0.25], ["Xe", "4b", 0, 0, 0.5], ["Xe", "8c", 0, 0.25, 0.25], ["Xe", "8e", 0.25, 0.25, 0], ["F", "8h", 0, 0.3543, 0], ["F", "16m", 0, 0.1772, 0.1209], ["F", "16n", 0.1295, 0, 0.1749], ["F", "16o", 0.189, 0.1139, 0], ["F", "32p", 0.1889, 0.0892, 0.3228]], "relaxed_in": "r²SCAN", "starting_structure": "a measured one from the Crystallography Open Database"}, "ground_state": {"method": "r²SCAN", "program": "our DFT code", "energy_above_hull_meV_per_atom": 0, "magnetic_order": "none"}, "notes_on_the_results": {"notes": ["The highest energy at which Ba 5p holds most of the states is −9.50 eV, with no empty range between that and the next filled states."]}, "run_times": {"this_property": ["Our DFT code, r²SCAN single point with density of states, 2 runs (30 atoms, 4×4×4 k-mesh, 8×8×8 k-mesh for the density of states): 71 to 80 s each on 16 vCPUs (AMD EPYC).", "Of these, the runs added for the analysis of the shells (methods run: r²SCAN) used 19 vCPU-minutes.", "Of these, the runs added for the analysis of the band edges (methods run: r²SCAN) used 21 vCPU-minutes.", "A calculation may also rest on runs that weren't added for it."]}}